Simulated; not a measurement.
{"formula": "GaAlSb2", "space_group": "P-4m2", "property": "a dopant's or impurity's charge states, levels and formation energy", "of": {"defect": "Be on Al's site"}, "series": ["Guests on Al's site in GaAlSb2 (P-4m2)", "Be on Al's site in different crystals"], "results": {"r²SCAN+rVV10": {"method": {"name": "r²SCAN+rVV10 supercell at one k-point, searched from several starting structures in PBEsol, corrected for its size, and set against HSE06's band edges, with the energies of the states that are stable or nearly so from a larger supercell of 96 atoms at four k-points", "program": "VASP 6.6.1 for the supercells and the alignment of the band edges, and our DFT code for the host's permittivities, gap in HSE06 and competing phases, with our own scripts for the search, the relaxations and the size correction", "known_error": "As it's run here, 23 levels of single acceptors were 0.20 eV from measured ones on average, or 48% of their mean depth, and mostly too deep. It gave no value for 1 more, which may be the harder ones. The tests of the method as it's run here weren't blind: the calculation, and our rules for which values count, were refined after results on those cases had been seen, though nothing was fitted to them. With earlier builds and no larger supercell, a blind test missed our pass mark on 15 acceptors, whose depths were 0.20 eV from measured ones on average (75% of the mean depth), and mostly too large. Formation energies were checked only for 8 interstitial 3d metals in Si, and were 0.43 eV (16%) from measured ones on average, and mostly too low.", "formation_energies": "They are VASP's, all raised by 0.04 eV, which is our DFT code's difference from it on single points at a charge of −1, each with its own elements. That is because VASP's PAW files here are lighter."}, "values": {"host_band_gap_in_HSE06_eV": 1.09, "stable_charges": [0, -1], "transition_levels": [{"charges": "0/-1", "rests_on": "a hydrogen-like model with r²SCAN's band mass", "above_valence_band_eV": 0.02, "below_conduction_band_eV": 1.07, "kind": "shallow acceptor"}], "formation_energy_with_fermi_level_at_valence_band_top_eV": {"0": 0.64, "-1": 0.67}, "formation_energy_with_fermi_level_in_mid_gap_eV": 0.12, "growth_for_these_energies": {"favours_the_defect": "most", "chemical_potentials_from_elements_at_0_K_eV": {"Be": 0.0, "Al": -0.48}, "in_equilibrium_with": ["elemental Be", "elemental Sb", "solid AlSb from the Materials Project"]}}, "bader_charges": {"method": "Bader's partition of r²SCAN+rVV10's density in our DFT code, on VASP's structures and spins, in units of e. They are usually much smaller than formal charges.", "by_the_cell's_charge": {"−1": {"guest": 1.48, "atom_that_it_replaces": 1.84, "nearest_neighbours": [{"element": "Sb", "count": 4, "mean_charge": -1.06, "in_the_perfect_crystal": -1.12}]}}}, "second_code": {"method": "Our DFT code repeated the stable states in r²SCAN+rVV10 as single points on VASP's structures and spins, with its own PAW files and its own energies of the elements. It then searched each for a lower electronic state, with the spin free and the atoms held. The structures, the band edges, any change in a larger supercell and any hydrogen-like estimate are taken from the first calculation, so those aren't checked.", "formation_energy_from_the_elements_in_mid_gap": {"VASP_eV": 0.56, "dft_eV": 0.6, "difference_as_percent": 7.2}, "search_by_charge": {"−1": "It found no state more than 0.05 eV lower."}}}, "HSE06": {"method": {"name": "HSE06 supercell at one k-point, with the atoms relaxed from where r²SCAN+rVV10 left them after a search in PBEsol, and corrected for its size, with r²SCAN+rVV10's changes of energy in a larger supercell of 96 atoms at four k-points", "program": "Our DFT code, after the semilocal runs in VASP 6.6.1, with our own scripts for the search, the relaxations and the size correction", "known_error": "As it's run here, 22 levels of single acceptors were 0.12 eV from measured ones on average, or 29% of their mean depth. It gave no value for 2 more, which may be the harder ones. The tests of the method as it's run here weren't blind: the calculation, and our rules for which values count, were refined after results on those cases had been seen, though nothing was fitted to them."}, "values": {"host_band_gap_eV": 1.09, "stable_charges": [0, -1], "transition_levels": [{"charges": "0/-1", "rests_on": "a hydrogen-like model with r²SCAN's band mass", "above_valence_band_eV": 0.02, "below_conduction_band_eV": 1.07, "kind": "shallow acceptor"}]}}, "DD-RSH-CAM": {"method": {"name": "DD-RSH-CAM supercell at one k-point, with the atoms relaxed from where r²SCAN+rVV10 left them after a search in PBEsol, and corrected for its size, with r²SCAN+rVV10's changes of energy in a larger supercell of 96 atoms at four k-points", "program": "Our DFT code, after the semilocal runs in VASP 6.6.1, with our own scripts for the search, the relaxations and the size correction", "known_error": "As it's run here, 20 levels of single acceptors were 0.53 eV from measured ones on average, or 122% of their mean depth, and mostly too deep. We count that as a miss. It gave no value for 4 more, which may be the harder ones. The tests of the method as it's run here weren't blind: the calculation, and our rules for which values count, were refined after results on those cases had been seen, though nothing was fitted to them."}, "values": {"host_band_gap_eV": 1.16, "stable_charges": [0, -1], "transition_levels": [{"charges": "0/-1", "rests_on": "a hydrogen-like model with r²SCAN's band mass", "above_valence_band_eV": 0.02, "below_conduction_band_eV": 1.14, "kind": "shallow acceptor"}]}}}, "agreement": "The functionals r²SCAN+rVV10, HSE06 and DD-RSH-CAM agree that this defect can turn negative (an acceptor level), and that it is stable at a charge of 0 and −1. A level counts here however deep it is, and needn't dope the crystal. The one level that can be compared is (0/−1): r²SCAN+rVV10, HSE06 and DD-RSH-CAM make it shallow by the same hydrogen-like model, and differ by under 1% of the gap. These results aren't independent: the hybrids start from r²SCAN+rVV10's structures and spins, or from each other's, and try no other charge, and r²SCAN+rVV10 takes HSE06's band edges.", "formation_energy_from_the_elements_in_mid_gap": {"about": "The guest comes from its element at 0 K, and any atom that it replaces returns to its own, so no compound limits their chemical potentials. The Fermi level is in the middle of HSE06's gap, and each method has its own lowest charge there. The elements have r²SCAN's structures and magnetic orders in each method, but for weak moments and moves worth under 0.05 eV, and any change that r²SCAN found in a larger supercell is added in each. Unless it's noted otherwise, the r²SCAN and rev-vdW-DF2 values are VASP's, shifted by our DFT code's difference from it on single points in r²SCAN. The HSE06 value comes from the same code and supercells as its levels, with no dispersion forces. The rev-vdW-DF2 value comes from single points in VASP on r²SCAN's structures and spins, at each charge within 0.5 eV of the lowest in r²SCAN. HSE06's and rev-vdW-DF2's formation energies haven't been checked against measurements.", "r²SCAN+rVV10": {"program": "VASP, shifted towards our DFT code", "charge": -1, "energy_eV": 0.6}, "HSE06": {"program": "our DFT code", "charge": -1, "energy_eV": 0.57, "by_charge_with_fermi_level_at_valence_band_top_eV": {"−1": 1.12}}, "rev-vdW-DF2": {"program": "VASP, shifted towards our DFT code", "charge": -1, "energy_eV": 0.43}, "agreement": {"on_the_sign": "they agree", "spread_eV": 0.17, "spread_as_percent_of_the_mean_size": 32}}, "explaining_quantities": {"about": "These are for the first supercell, and the charges that came out stable, except those whose energy is only an estimate. Each functional relaxes from the last one's structure, and stops once it's predicted to gain under 8 meV more (16 in r²SCAN, after its first step), so distances may be a few hundredths of an Å off its own minimum, or still the last one's. One k-point can split bonds that should be equal, by as much as 6% for a soft centre in a narrow gap, and so a splitting of that size doesn't show a real distortion. A guest's move off its site may be false too. Orbitals are Kohn–Sham ones at the supercell's one k-point, which misses the band edges, and count from that functional's own valence-band top with no correction for the cell's charge, so they aren't transition levels. The nearest atoms needn't all be bonded.", "host_band_edges_on_r²SCAN+rVV10's_structure_with_the_mean_potentials_aligned": {"r²SCAN+rVV10": {"valence_band_top_eV": 0.0, "conduction_band_bottom_eV": 0.73}, "HSE06": {"valence_band_top_eV": -0.23, "conduction_band_bottom_eV": 0.86}}, "host_static_permittivity_in_r²SCAN_principal_values": [13.6, 13.6, 13.6], "r²SCAN+rVV10": {"moments_and_shares": "within VASP's atomic spheres", "nearest_atoms_of_the_replaced_atom_Å": {"Sb": [2.66, 2.66, 2.66, 2.66]}, "by_charge": {"-1": {"no_atom_moved_in_this_functional": true, "nearest_atoms_Å": {"Sb": [2.46, 2.46, 2.47, 2.47]}, "guest_off_its_site_Å": 0.01, "largest_move_of_a_host_atom_Å": 0.2, "the_cell's_moment_μB": 0, "highest_filled_orbital": {"eV": -0.07, "percent_on_the_guest": 1}, "lowest_empty_orbital": {"eV": 1.49, "percent_on_the_guest": 0}}}}, "HSE06": {"moments_and_shares": "Hirshfeld's and Voronoi's, in our DFT code", "nearest_atoms_of_the_replaced_atom_Å": {"Sb": [2.65, 2.65, 2.66, 2.66]}, "by_charge": {"-1": {"no_atom_moved_in_this_functional": true, "nearest_atoms_Å": {"Sb": [2.45, 2.46, 2.47, 2.47]}, "guest_off_its_site_Å": 0.01, "largest_move_of_a_host_atom_Å": 0.2, "the_cell's_moment_μB": 0, "highest_filled_orbital": {"eV": -0.11, "percent_on_the_guest": 2}, "lowest_empty_orbital": {"eV": 1.85, "percent_on_the_guest": 1}}}}, "DD-RSH-CAM": {"moments_and_shares": "Hirshfeld's and Voronoi's, in our DFT code", "nearest_atoms_of_the_replaced_atom_Å": {"Sb": [2.65, 2.65, 2.65, 2.65]}, "by_charge": {"-1": {"nearest_atoms_Å": {"Sb": [2.46, 2.46, 2.47, 2.47]}, "guest_off_its_site_Å": 0.01, "largest_move_of_a_host_atom_Å": 0.2, "the_cell's_moment_μB": 0, "highest_filled_orbital": {"eV": -0.09, "percent_on_the_guest": 2}, "lowest_empty_orbital": {"eV": 1.86, "percent_on_the_guest": 1}}}}}, "structure": {"host": {"relaxed_in": "r²SCAN+rVV10", "relaxed_by": "our DFT code", "cell": {"a": 4.338, "c": 6.129}, "sites": [["Ga", "1a", 0, 0, 0], ["Al", "1c", 0.5, 0.5, 0.5], ["Sb", "2g", 0, 0.5, 0.2487]], "starting_structure": "an ordered model of a disordered alloy, made by putting other elements into a structure from the Materials Project or the Crystallography Open Database and relaxing it with the learned potential PET-OMat"}, "defect_in_r²SCAN+rVV10": {"supercell_vectors_Å": [[-4.338, -8.677, -6.129], [4.338, -8.677, 6.129], [-8.677, 4.338, 6.129]], "the_16_nearest_atoms_from_the_guest_by_charge_Å": {"-1": [["Sb", 0.0, 2.03, 1.39], ["Sb", 0.0, -2.03, 1.39], ["Sb", -2.02, 0.0, -1.42], ["Sb", 2.01, -0.01, -1.43], ["Ga", -2.12, 2.16, 2.99], ["Ga", 2.11, 2.16, 3.0], ["Ga", 2.11, -2.17, 3.0], ["Ga", -2.11, -2.16, 3.0], ["Ga", -2.16, 2.11, -3.02], ["Ga", -2.16, -2.11, -3.02], ["Ga", 2.16, 2.11, -3.03], ["Ga", 2.17, -2.12, -3.03], ["Al", -4.29, 0.01, -0.03], ["Al", 4.29, -0.01, -0.05], ["Al", 0.0, 4.31, 0.01], ["Al", -0.01, -4.31, 0.01]]}}}, "notes": {"on all the methods": ["Charges from +1 to −1 were calculated, in a supercell of 48 atoms whose images lie 11.5 Å apart. There, at one mean-value k-point, away from Γ, VASP relaxed 13 defect structures with PBEsol, and then, with r²SCAN+rVV10, the best at each charge that the defect held. A relaxation stops, often at its first step in the second functional, once it is predicted to gain under 4 meV more in the first or 8 meV in the second (16 after its first step), and that gain is counted. One that runs out of steps may have up to 50 meV left. The size correction (after Kumagai and Oba) uses a static permittivity of 13.6. Of the structures in PBEsol, 4 began from random distortions, at a charge of −1. Where PBEsol left other forms near the best there, the lowest few were relaxed in r²SCAN+rVV10 too. That stage found no clearly lower state that is counted.", "Only the nearest neighbours are listed, so longer bonds may be left out.", "Every value leaves out spin–orbit coupling, which in r²SCAN+rVV10 narrows the host's gap by 0.21 eV (28%).", "The host was relaxed with its symmetry kept. On a coarser k-mesh that both codes took, VASP's gap with the supercell's PAW files differs from our DFT code's in HSE06 by +0.032 eV (+2.9%), and in DD-RSH-CAM by +0.132 eV (+11.2%). The conduction-band bottom is set by our DFT code's gap, so depths below it from VASP's cells would change by as much against VASP's own.", "DD-RSH-CAM's share of exact exchange comes from the electronic permittivity in r²SCAN, and wasn't made self-consistent. Fitted to the screening in the random-phase approximation on r²SCAN's bands, its inverse range is 1.15 Å⁻¹.", "The search can still miss a lower structure. In 91 settled defects of a random sample, twelve further random starting structures at each charge that they held lowered the least energy at some Fermi level by over 0.1 eV in 11, in r²SCAN's first supercell. The median of those falls was 0.4 eV (17% of the gap), and the largest 1.9 eV. Counting unstable charges too, 27 of 424 states fell by over 0.1 eV. This record's values include no such further random structures.", "To scale any error here, 0.1 eV is 9.1% of this crystal's gap in HSE06. The tests and other runs of ours that the methods' notes cite mostly used earlier builds of the programs."], "on r²SCAN+rVV10": ["Aligned by the mean electrostatic potential, HSE06's valence-band top lies 0.23 eV below r²SCAN+rVV10's, and its conduction-band bottom 0.13 eV above r²SCAN+rVV10's, whose gap is 0.73 eV with the supercell's settings. Unless it is said below, a deep level stays put while those edges move, so its depth changes by that edge's shift.", "With r²SCAN+rVV10, VASP also relaxed the states that are stable or nearly so in a larger supercell, of 96 atoms whose images lie 15.0 Å apart, and corrected them likewise. That changed their energies by −0.01 eV at −1. In that cell they and the perfect crystal were last relaxed with four k-points in place of one, which by itself changed their energies by up to 0.01 eV. The results include those changes, while the structures are the first cell's. Any other charge takes the change of the nearest one that was repeated. Counting from the valence-band top, the first cell alone gave (0/−1) shallow, about 0.022 eV from the valence-band top by a hydrogen-like model.", "The level (0/−1) is shallow: no deeper state of its hole was found by a search that began in PBEsol, and a hydrogen-like model with a calculated band mass of 0.3 free-electron masses binds it by roughly 0.022 eV.", "At a charge of −1, it has 4 Sb at 2.46 Å, where Al had 4 Sb at 2.66 Å.", "These energies put the crystal 4 meV per atom above its competing phases of other formulas, which is within the functional's error, so it is taken as level with them, which narrows the chemical potentials' range or fixes them.", "With the Fermi level less than 0.43 eV below the conduction-band bottom its energy is below zero, so it would form until it had pushed the Fermi level back.", "The chemical potentials rest on energies at 0 K in r²SCAN+rVV10, by our DFT code, of the elements, the host and any competing phases, each relaxed within its symmetry and searched for lower magnetic states in small cells. Those phases were picked from lists of known and predicted crystals by earlier calculations and learned potentials' estimates, so one may have been missed. Unmeasured cells that seem to be only the host with a little of the guest weren't counted."], "on HSE06": ["Our DFT code then relaxed the perfect cell and two of the defect's structures in HSE06, on the same lattice but without dispersion forces. The perfect cell's atoms moved by up to 0.01 Å, which gained 0.00 eV, and the defect's structures were given the same moves beforehand. The valence-band top and the gap of 1.09 eV are HSE06's by our DFT code for the crystal's own cell, whose atoms were relaxed likewise, but on a k-mesh and with its symmetry kept. That hardly changed the gap.", "At each structure's end our DFT code searched for a lower electronic state, with the net spin free. The atoms were held in that search, so it can miss a state that is lower only once they have moved. For the states that count it found none more than 0.03 eV lower.", "With r²SCAN+rVV10, VASP also relaxed the states that are stable or nearly so in a larger supercell, of 96 atoms whose images lie 15.0 Å apart, and corrected them likewise. That changed their energies by −0.01 eV at −1. In that cell they and the perfect crystal were last relaxed with four k-points in place of one, which by itself changed their energies by up to 0.01 eV. HSE06 wasn't run in that cell, and its energies at those charges are given the same changes. Any other charge takes the change of the nearest one that was repeated.", "As the Fermi level rises through the gap, the defect's charge goes from 0 to −1. (0/−1) is shallow: no deeper state of its hole was found, and a hydrogen-like model with a calculated band mass of 0.3 free-electron masses binds it by roughly 0.022 eV. No positive state was found to be stable in the gap.", "Counting from the valence-band top, the study from r²SCAN+rVV10's energies, in the same gap, has (0/−1) shallow, about 0.022 eV from the valence-band top by a hydrogen-like model.", "At a charge of −1, it has 4 Sb at 2.46 Å, where Al had 4 Sb at 2.66 Å.", "In HSE06 some of the charge is in a band at a charge of 0, so that state is left out.", "The defect's own relaxation in HSE06 gained 0.00 eV at −1.", "These further numbers aren't settled. A state at a charge of 0 isn't counted, since some of the charge is in a band. If it is counted, then by HSE06's own states, at 0 and −1, (0/−1) lies 0.10 eV above the valence-band top. The energy of so spread a hole depends on the cell. At its one k-point, the perfect crystal's highest filled level lies 0.19 eV below the valence-band top, and the hole gains up to 0.09 eV by exchange with itself.", "A shallow level's depth isn't the hybrid's own, since the model takes the mass and permittivity that the study in r²SCAN used."], "on DD-RSH-CAM": ["Our DFT code then relaxed the perfect cell and two of the defect's structures in DD-RSH-CAM, on the same lattice but without dispersion forces. The perfect cell's atoms moved by up to 0.02 Å, which gained 0.02 eV, and the defect's structures were given the same moves beforehand. The valence-band top and the gap of 1.16 eV are DD-RSH-CAM's by our DFT code for the crystal's own cell, whose atoms were relaxed likewise, but on a k-mesh and with its symmetry kept. That narrowed the gap by 0.01 eV. DD-RSH-CAM's share of exact exchange falls from 100% at short range to 8% at long range, which is the inverse of the crystal's electronic permittivity, and is half way between at 0.4 Å.", "At each structure's end our DFT code searched for a lower electronic state, with the net spin free. The atoms were held in that search, so it can miss a state that is lower only once they have moved. For the states that count it found none more than 0.03 eV lower.", "With r²SCAN+rVV10, VASP also relaxed the states that are stable or nearly so in a larger supercell, of 96 atoms whose images lie 15.0 Å apart, and corrected them likewise. That changed their energies by −0.01 eV at −1. In that cell they and the perfect crystal were last relaxed with four k-points in place of one, which by itself changed their energies by up to 0.01 eV. DD-RSH-CAM wasn't run in that cell, and its energies at those charges are given the same changes. Any other charge takes the change of the nearest one that was repeated.", "As the Fermi level rises through the gap, the defect's charge goes from 0 to −1. (0/−1) is shallow: no deeper state of its hole was found, and a hydrogen-like model with a calculated band mass of 0.3 free-electron masses binds it by roughly 0.022 eV. No positive state was found to be stable in the gap.", "Counting from the valence-band top, the study from r²SCAN+rVV10's energies, in HSE06's gap of 1.1 eV, has (0/−1) shallow, about 0.022 eV from the valence-band top by a hydrogen-like model.", "At a charge of −1, it has 4 Sb at 2.46 Å, where Al had 4 Sb at 2.65 Å.", "In DD-RSH-CAM some of the charge is in a band at a charge of 0, so that state is left out.", "The defect's own relaxation in DD-RSH-CAM gained 0.00 eV at −1.", "These further numbers aren't settled. A state at a charge of 0 isn't counted, since some of the charge is in a band. If it is counted, then by DD-RSH-CAM's own states, at 0 and −1, (0/−1) lies 0.16 eV above the valence-band top. The energy of so spread a hole depends on the cell. At its one k-point, the perfect crystal's highest filled level lies 0.19 eV below the valence-band top, and the hole gains up to 0.14 eV by exchange with itself.", "A shallow level's depth isn't the hybrid's own, since the model takes the mass and permittivity that the study in r²SCAN used."]}, "run_times": ["HSE06 single point, with a search for lower states, in our DFT code (48 atoms): 128 s on 8 vCPUs (AMD EPYC).", "HSE06 relaxation, with a search for lower states, in our DFT code, 3 runs (48 atoms): 73 to 234 s each on 8 vCPUs (AMD EPYC).", "HSE06 band edges of the host in our DFT code (4 atoms): 7 s on 16 vCPUs (AMD EPYC).", "HSE06 relaxation of the host's own cell in our DFT code (4 atoms): 20 s on 8 vCPUs (Intel Xeon).", "HSE06 band edges of the host in our DFT code (4 atoms): 28 s on 8 vCPUs (Intel Xeon).", "DD-RSH-CAM single point, with a search for lower states, in our DFT code (48 atoms): 149 s on 8 vCPUs (AMD EPYC).", "DD-RSH-CAM relaxation, with a search for lower states, in our DFT code, 3 runs (48 atoms): 109 to 264 s each on 8 vCPUs (AMD EPYC, Intel Xeon).", "DD-RSH-CAM band edges of the host in our DFT code (4 atoms): 7 s on 16 vCPUs (AMD EPYC).", "DD-RSH-CAM relaxation of the host's own cell in our DFT code (4 atoms): 11 s on 8 vCPUs (AMD EPYC).", "DD-RSH-CAM band edges of the host in our DFT code (4 atoms): 43 s on 8 vCPUs (Intel Xeon).", "HSE06 single point of a reference in our DFT code, 2 runs (1 to 2 atoms): 11 to 12 s each on 8 vCPUs (AMD EPYC).", "r²SCAN+rVV10 single point, with a search for lower states, in our DFT code, 2 runs (48 atoms): 36 to 51 s each on 8 vCPUs (AMD EPYC).", "r²SCAN+rVV10 single point of a reference in our DFT code, 2 runs (1 to 2 atoms): 4 to 5 s each on 8 vCPUs (AMD EPYC)."]}